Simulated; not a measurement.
{"title": "HF splitting its H–F bond over GaF₂ and N, with a second HF as the proton's relay, on GaN(0001), with three F for every four top Ga atoms", "sort": "a cation's further halogenation", "process": "chemical etching, by neutral molecules or atoms in a vacuum, with no ions, light or solvent", "equation": "*GaF₂ + *N + HF(g) + HF(g) → *GaF₂–F + *N–H + HF(g)", "notation": "A star marks an atom that is bound to the rest of the solid, a dot a dangling bond, and (g) one molecule or atom in the gas. A cation is written with every halogen that touches it, shared ones included, and without its other anions, so that isn't its valence.", "surface": "GaN(0001), with three F for every four top Ga atoms.", "molecules": ["HF, hydrogen fluoride"], "series": [{"series": "A molecule parts over two of the surface's atoms (the etchant: HF; the surface: GaN(0001), with three F for every four top Ga atoms; the site: 1; the cation's halogens: F₂; the atoms to which its halves are drawn: Ga and N)", "what_changes": "the proton's relay", "here": "HF"}, {"series": "A molecule parts over two of the surface's atoms (the etchant: HF; the proton's relay: HF; the cation's halogens: F₂; the atoms to which its halves are drawn: a cation and N)", "what_changes": "the surface and its site", "here": "GaN(0001), with three F for every four top Ga atoms; site 1, Ga and N"}], "method": {"slab": "The slab was cut from the bulk crystal, with 4 bilayers, and H on three in four of the back's N atoms, which fills its bands. The lowest 2 bilayers and those H are held. The top's arrangement is the lowest in DFT of several that annealing with the learned potential PET-MAD-S proposed. For this record DFT relaxed all but the 57 held atoms of the slab's 114 (Ga₄₈N₄₈H₉F₉), in a periodic cell of 11.01 by 11.01 Å at 120° (1.05 nm²) that is 27.5 Å high.", "dft": "Plane-wave PAW DFT, with a cutoff of 570 eV (around which the plane waves fade out), a 2×2 mesh of k-points shifted from Γ by 0.5 and 0.5 of a step, Gaussian smearing of 0.01 eV and a dipole correction. Each gas is one molecule in a box, at the same cutoff. Structures were converged on r²SCAN+rVV10's own forces, to 0.03 eV/Å unless a doubt says otherwise, by our optimiser, in which a learned potential only chooses the next point. Each energy is then a single point with a search for lower electronic states, magnetic ones included. The values in HSE06-D3(BJ), rev-vdW-DF2, RPBE and ωB97M-V are such single points on r²SCAN+rVV10's structures, and not those methods' own minima or saddles. RPBE has no dispersion term, so can put a state that dispersion binds, as it does a large adsorbed molecule, far too high.", "search": "Paths were searched with the potential PET-MAD (PET-MAD-S 1.6, learned from r²SCAN without spin), with D3(BJ) added. From 3 choices of reacting atoms it relaxed 179 poses with the bonds half made, tried to climb from 28 of them to saddles, and drove the bonds from 16 other starts, and found 4 paths, repeats included. One of the lowest paths was then tried in DFT. Each saddle has a negative curvature in DFT, and was followed down on both sides. A lower path, or another reaction altogether, may exist. Any barrier between the gas and the path's start wasn't searched for in DFT. Beside those counts, a second search from 37 new starts, with another learned potential, offered DFT no further path. The lowest product was also sought by a second search, from new starts.", "zero_point_terms": "They are harmonic, from the vibrations of 13 atoms at and around the reacting bonds, with all the others held.", "warnings": "The optimiser's points go through the program's interface for dynamics, which can warn of a trajectory's energy whenever the search jumps to an unrelated structure. A real change of electronic state at a given structure shows against its single point, and is then listed as a doubt."}, "known_errors": ["This sort of step hasn't been checked against measurements. Where 17 saddles from the same search were set against experiments, mostly for small molecules on silicon and metals, r²SCAN+rVV10's energy from the gas was off by 0.38 eV on average (70% of their mean size), and too low in 16.", "In a random 44 steps with a whole barrier, a harder search from another seed moved that by a mean 0.04 eV (3%), and lowered no highest saddle by over 0.05 eV, but in two it found only a barrier 0.3 or 0.5 eV (5 or 48%) higher. Of eight with a partial or stray path, it lowered one by 1.05 eV (75% of those barriers' mean). Of 11 with no barrier, it gave a saddle in one. ", "Energies are electronic ones, extrapolated to no smearing, with no zero-point, thermal or entropy terms and no spin–orbit coupling. They hold for this slab and coverage, and the slab's size wasn't varied for this case."], "doubts": ["Some of these results are doubtful; see the notes after them."], "reacting_bonds": {"mechanism_searched": "The molecule's F goes to Ga. Its H goes to N. The proton goes by way of a second HF, which takes it and gives up one of its own.", "site_and_mechanism": "over two bonded atoms", "bonds_to_form": ["Ga87–F115", "F117–H116", "N74–H118"], "bonds_to_break": ["F115–H116", "F117–H118"], "bonds_free_to_break_or_stay": ["Ga87–N74"]}, "outcome": "Two saddles were found on the path. The reacting atom loses a halogen on the way, so the path doesn't end in the named product.", "values": [{"quantity": "barrier, for a later part of the step, on a path to another product", "definition": "The energy of saddle 2 less that of the adsorbed complex. It's the path's largest rise from a minimum to a later saddle. The path itself starts 1.05 eV above the latter, and no barrier between those two was calculated.", "eV": {"r²SCAN+rVV10": 2.24, "HSE06-D3(BJ)": 2.4, "rev-vdW-DF2": 2.03, "RPBE": 1.87, "ωB97M-V": 2.32}, "agreement": "The slab's 4 methods with dispersion span 0.37 eV, or 17% of r²SCAN+rVV10's value.", "zero_point_term_to_add_eV": {"r²SCAN+rVV10": -0.05}}, {"quantity": "saddle's energy from the gas, for a later part of the step, on a path to another product", "definition": "The energy of saddle 2 less that of the reactants apart. It's negative where the saddle lies below the gas's level.", "eV": {"r²SCAN+rVV10": -0.36, "HSE06-D3(BJ)": 0.19, "rev-vdW-DF2": -0.07, "RPBE": 0.78, "ωB97M-V": -0.01}, "agreement": "The slab's 4 methods with dispersion disagree on the sign, and span 0.55 eV, or 153% of r²SCAN+rVV10's value. RPBE, without dispersion, has the opposite sign to r²SCAN+rVV10.", "zero_point_term_to_add_eV": {"r²SCAN+rVV10": 0.05}}, {"quantity": "reverse barrier, for a part of the step, with further reactions", "definition": "The energy of saddle 2 less that of the path's end. It's the largest such rise on the way back from the path's end. It isn't that of the equation as written, since other bonds have changed too (in the path's end, Ga87–F106 and Ga87–F107 parted).", "eV": {"r²SCAN+rVV10": 0.75, "HSE06-D3(BJ)": 0.75, "rev-vdW-DF2": 0.74, "RPBE": 0.98, "ωB97M-V": 0.89}, "agreement": "The slab's 4 methods with dispersion span 0.15 eV, or 20% of r²SCAN+rVV10's value.", "zero_point_term_to_add_eV": {"r²SCAN+rVV10": -0.13}}, {"quantity": "adsorption energy", "definition": "The energy of the adsorbed complex less that of the reactants apart. It's negative where the gas binds, before it reacts. Only places near the reacting sites were searched.", "eV": {"HSE06-D3(BJ)": -2.21, "rev-vdW-DF2": -2.1, "RPBE": -1.09, "ωB97M-V": -2.33}, "zero_point_term_to_add_eV": {"r²SCAN+rVV10": 0.1}}, {"quantity": "reaction energy, with further reactions", "definition": "The energy of the products apart less that of the reactants apart. It's negative where the step releases energy. The surface after was relaxed from this path's end, and may not be in its lowest form. It isn't that of the equation as written, since other bonds have changed too (in the surface after the step, Ga87–F106 and Ga87–F107 parted).", "eV": {"r²SCAN+rVV10": -0.72, "HSE06-D3(BJ)": -0.26, "rev-vdW-DF2": -0.51, "RPBE": -0.15, "ωB97M-V": -0.56}, "agreement": "The slab's 4 methods with dispersion agree on the sign, and span 0.46 eV, or 64% of r²SCAN+rVV10's value. RPBE, without dispersion, has the same sign as r²SCAN+rVV10.", "zero_point_term_to_add_eV": {"r²SCAN+rVV10": 0.11}}, {"quantity": "reaction energy before anything leaves, with further reactions", "definition": "The energy of the path's end less that of the reactants apart. It isn't that of the equation as written, since other bonds have changed too (in the path's end, Ga87–F106 and Ga87–F107 parted).", "eV": {"r²SCAN+rVV10": -1.11, "HSE06-D3(BJ)": -0.56, "rev-vdW-DF2": -0.81, "RPBE": -0.19, "ωB97M-V": -0.9}, "agreement": "The slab's 4 methods with dispersion agree on the sign, and span 0.55 eV, or 50% of r²SCAN+rVV10's value. RPBE, without dispersion, has the same sign as r²SCAN+rVV10.", "zero_point_term_to_add_eV": {"r²SCAN+rVV10": 0.19}}, {"quantity": "desorption energy of what leaves, with further reactions", "definition": "The energy of the products apart less that of the path's end. It includes the surface's relaxation afterwards, and no barrier to it was searched for. It isn't that of the equation as written, since other bonds have changed too (in the surface after the step, Ga87–F106 and Ga87–F107 parted; in the path's end, Ga87–F106 and Ga87–F107 parted).", "eV": {"r²SCAN+rVV10": 0.39, "HSE06-D3(BJ)": 0.31, "rev-vdW-DF2": 0.3, "RPBE": 0.04, "ωB97M-V": 0.34}, "agreement": "The slab's 4 methods with dispersion agree on the sign, and span 0.09 eV, or 23% of r²SCAN+rVV10's value. RPBE, without dispersion, has the same sign as r²SCAN+rVV10.", "zero_point_term_to_add_eV": {"r²SCAN+rVV10": -0.08}}], "states": {"about": "All of these are r²SCAN+rVV10's, unless a key names another method. An atom's number is its place in the cell, and a bonded neighbour is any atom within about 1.3 times the sum of the covalent radii, which at a saddle can be a mere contact. Energies count from the surface before the step, with any arriving gas far away. An imaginary wavenumber is from DFT's curvature along a direction that the optimiser's model gave, so its size is a lower limit. Stiff vibrations are the harmonic ones above 1300 cm⁻¹, of the atoms around the reacting bonds alone. A slab's gap and edges are those of the whole thin slab at its k-points, surface states and underside included, so they aren't the material's own. Those points omit Γ, so they can overstate even the slab's gap, and serve only to compare states. Where a molecule has no bound empty level, its LUMO is a state of its box. The dipole is the whole cell's, and is positive where its positive end is on top.", "in_order": [{"state": "the surface before the step", "is": "a minimum", "lengths_Å": {"Ga87–N74": 1.92}, "bonded_neighbours_Å": {"N74": "Ga62 1.89, Ga87 1.92, Ga86 1.93, Ga90 1.93", "Ga87": "N74 1.92, N75 1.98, N83 1.98, F107 2.18, F106 2.18"}, "bader_charges_e": {"N74": -1.66, "Ga87": 1.79}, "gap_eV": {"r²SCAN+rVV10": 2.93, "HSE06-D3(BJ)": 3.7}, "band_edges_from_the_vacuum_eV": {"r²SCAN+rVV10": {"highest_filled": -8.45, "lowest_empty": -5.52}, "HSE06-D3(BJ)": {"highest_filled": -9.04, "lowest_empty": -5.35}}, "dipole_e_Å": -2.35}, {"state": "the first arriving gas", "is": "a molecule of HF", "lengths_Å": {"F115–H116": 0.92}, "stiff_vibrations_per_cm": [4095], "bonded_neighbours_Å": {"F115": "H116 0.92", "H116": "F115 0.92"}, "bader_charges_e": {"F115": -0.72, "H116": 0.72}, "homo_lumo_gap_eV": {"r²SCAN+rVV10": 9.73, "HSE06-D3(BJ)": 10.74}}, {"state": "the second arriving gas", "is": "a molecule of HF", "lengths_Å": {"F117–H118": 0.92}, "stiff_vibrations_per_cm": [4095], "bonded_neighbours_Å": {"F117": "H118 0.92", "H118": "F117 0.92"}, "bader_charges_e": {"F117": -0.72, "H118": 0.72}, "homo_lumo_gap_eV": {"r²SCAN+rVV10": 9.73, "HSE06-D3(BJ)": 10.74}}, {"state": "the adsorbed complex", "is": "a minimum off the path, the lowest that was found with the gas whole, which may lie at another site", "lengths_Å": {"F117–H116": 3.21, "F115–H116": 1.14, "F117–H118": 1.11, "F115–Ga87": 1.9, "F117–Ga90": 1.95}, "stiff_vibrations_per_cm": [1322, 1375, 1410, 1471], "bonded_neighbours_Å": {"Ga87": "F115 1.90, N83 1.91, N74 1.93, N75 1.95", "Ga90": "N81 1.92, N78 1.93, N74 1.95, F117 1.95", "F115": "H116 1.14, Ga87 1.90", "H116": "F115 1.14, F107 1.15", "F117": "H118 1.11, Ga90 1.95", "H118": "F117 1.11, F111 1.19"}, "bader_charges_e": {"Ga87": 1.79, "Ga90": 1.77, "F115": -0.74, "H116": 0.74, "F117": -0.75, "H118": 0.73, "sum over the atoms from the gas": -0.01}, "gap_eV": {"r²SCAN+rVV10": 2.95, "HSE06-D3(BJ)": 3.71}, "dipole_e_Å": -2.05, "other_bonds_since_the_reactants": "Ga88–F107, Ga90–F117, Ga91–F110, Ga95–F106, F107–H116 and F111–H118 formed, and Ga87–F107, Ga88–F108 and Ga90–F107 parted"}, {"state": "the path's start", "is": "a minimum", "energy_eV": -1.55, "lengths_Å": {"Ga87–F115": 1.93, "F117–H116": 2.49, "N74–H118": 4.78, "F115–H116": 1.1, "F117–H118": 0.93, "Ga87–N74": 1.95}, "other_bonds_since_the_reactants": "Ga88–F107, Ga90–F112, Ga91–F110 and F114–H116 formed, and Ga87–F107, Ga88–F108, Ga90–F107 and Ga91–F112 parted"}, {"state": "saddle 1", "is": "a saddle", "energy_eV": -1.45, "lengths_Å": {"Ga87–F115": 2.02, "F117–H116": 1.83, "N74–H118": 4.7, "F115–H116": 0.98, "F117–H118": 0.94, "Ga87–N74": 1.94}, "angles_deg": {"H116–F115–Ga87": 122, "N74–Ga87–F115": 125, "F115–H116–F117": 128, "H118–F117–H116": 87, "F117–H118–N74": 117, "Ga87–N74–H118": 53}, "imaginary_wavenumber_per_cm": 383, "stiff_vibrations_per_cm": [2997, 3651], "bonded_neighbours_Å": {"N74": "Ga87 1.94, Ga90 1.98, Ga86 2.01, Ga62 2.05", "Ga87": "N83 1.91, N75 1.93, N74 1.94, F115 2.02", "F115": "H116 0.98, Ga87 2.02", "H116": "F115 0.98", "F117": "H118 0.94", "H118": "F117 0.94"}, "bader_charges_e": {"N74": -1.6, "Ga87": 1.77, "F115": -0.77, "H116": 0.78, "F117": -0.75, "H118": 0.75}, "gap_eV": {"r²SCAN+rVV10": 2.93, "HSE06-D3(BJ)": 3.69}, "dipole_e_Å": -2.3, "other_bonds_since_the_reactants": "Ga88–F107, Ga90–F112 and Ga91–F110 formed, and Ga87–F107, Ga88–F108, Ga90–F107 and Ga91–F112 parted"}, {"state": "intermediate 1", "is": "a minimum", "energy_eV": -1.69, "lengths_Å": {"Ga87–F115": 1.93, "F117–H116": 1.17, "N74–H118": 4.39, "F115–H116": 1.12, "F117–H118": 1.03, "Ga87–N74": 1.94}, "other_bonds_since_the_reactants": "Ga88–F107, Ga90–F112 and Ga91–F110 formed, and Ga87–F107, Ga88–F108, Ga90–F107 and Ga91–F112 parted"}, {"state": "saddle 2", "is": "a saddle", "energy_eV": -0.36, "lengths_Å": {"Ga87–F115": 1.94, "F117–H116": 1.21, "N74–H118": 1.45, "F115–H116": 1.1, "F117–H118": 1.08, "Ga87–N74": 1.95}, "angles_deg": {"H116–F115–Ga87": 101, "N74–Ga87–F115": 106, "F115–H116–F117": 161, "H118–F117–H116": 95, "F117–H118–N74": 169, "Ga87–N74–H118": 88}, "imaginary_wavenumber_per_cm": 610, "stiff_vibrations_per_cm": [1649, 1946], "bonded_neighbours_Å": {"N74": "Ga87 1.95, Ga90 1.99, Ga86 1.99", "Ga87": "N75 1.92, N83 1.92, N74 1.95, F115 1.94", "F115": "H116 1.10, Ga87 1.94", "H116": "F115 1.10, F117 1.21", "F117": "H118 1.08, H116 1.21", "H118": "F117 1.08"}, "bader_charges_e": {"N74": -1.59, "Ga87": 1.76, "F115": -0.74, "H116": 0.74, "F117": -0.7, "H118": 0.64}, "gap_eV": {"r²SCAN+rVV10": 2.73, "HSE06-D3(BJ)": 3.5}, "dipole_e_Å": -2.32, "other_bonds_since_the_reactants": "Ga85–F114, Ga86–F109, Ga88–F107, Ga90–F112, Ga91–F110 and Ga95–F106 formed, and Ga62–N74, Ga86–F106, Ga87–F106, Ga87–F107, Ga88–F108, Ga90–F107 and Ga95–F113 parted"}, {"state": "the path's end", "is": "a minimum", "energy_eV": -1.11, "lengths_Å": {"Ga87–F115": 1.85, "F117–H116": 0.94, "N74–H118": 1.04, "F115–H116": 1.82, "F117–H118": 1.93, "Ga87–N74": 2.01}, "stiff_vibrations_per_cm": [3172, 3790], "bonded_neighbours_Å": {"N74": "H118 1.04, Ga87 2.01, Ga90 2.03, Ga86 2.03", "Ga87": "F115 1.85, N75 1.94, N83 1.94, N74 2.01", "F115": "Ga87 1.85", "H116": "F117 0.94", "F117": "H116 0.94", "H118": "N74 1.04"}, "bader_charges_e": {"N74": -1.47, "Ga87": 1.79, "F115": -0.77, "H116": 0.74, "F117": -0.74, "H118": 0.46}, "gap_eV": {"r²SCAN+rVV10": 2.63, "HSE06-D3(BJ)": 3.42}, "dipole_e_Å": -2.45, "other_bonds_since_the_reactants": "Ga85–F114, Ga86–F109, Ga88–F107, Ga90–F112, Ga91–F110 and Ga95–F106 formed, and Ga62–N74, Ga86–F106, Ga87–F106, Ga87–F107, Ga88–F108, Ga90–F107 and Ga95–F113 parted"}, {"state": "the surface after the step", "is": "a minimum", "lengths_Å": {"Ga87–F115": 1.89, "N74–H118": 1.03, "Ga87–N74": 2.03}, "stiff_vibrations_per_cm": [3341], "bonded_neighbours_Å": {"N74": "H118 1.03, Ga87 2.03, Ga86 2.04, Ga90 2.04", "Ga87": "F115 1.89, N75 1.94, N83 1.94, N74 2.03", "F115": "Ga87 1.89", "H118": "N74 1.03"}, "bader_charges_e": {"N74": -1.43, "Ga87": 1.8, "F115": -0.76, "H118": 0.41}, "gap_eV": {"r²SCAN+rVV10": 2.63, "HSE06-D3(BJ)": 3.43}, "band_edges_from_the_vacuum_eV": {"r²SCAN+rVV10": {"highest_filled": -8.18, "lowest_empty": -5.55}, "HSE06-D3(BJ)": {"highest_filled": -8.79, "lowest_empty": -5.37}}, "dipole_e_Å": -2.32, "other_bonds_since_the_reactants": "Ga85–F114, Ga86–F109, Ga88–F107, Ga90–F112, Ga91–F110 and Ga95–F106 formed, and Ga62–N74, Ga85–F109, Ga86–F106, Ga87–F106, Ga87–F107, Ga88–F108, Ga90–F107, Ga91–F112 and 1 more parted"}, {"state": "the leaving gas", "is": "a molecule of HF", "lengths_Å": {"F117–H116": 0.92}, "stiff_vibrations_per_cm": [4093], "bonded_neighbours_Å": {"H116": "F117 0.92", "F117": "H116 0.92"}, "bader_charges_e": {"H116": 0.72, "F117": -0.72}, "homo_lumo_gap_eV": {"r²SCAN+rVV10": 9.74, "HSE06-D3(BJ)": 10.74}}]}, "structures": {"about": "Positions in Å of the reacting groups and the atoms that hold them, with the vacuum along +z. The minima and saddles are r²SCAN+rVV10's. The slab is periodic in its plane, so two bonded atoms may be printed a cell apart.", "the path's start": "Ga62 3.70 0.03 12.85; N74 3.74 0.08 14.90; N75 0.92 1.56 14.72; N83 0.99 -1.59 14.71; Ga86 4.48 -1.71 15.43; Ga87 1.86 -0.01 15.39; Ga90 4.71 1.76 15.33; F114 -0.64 1.49 17.16; F115 1.11 0.02 17.17; H116 0.32 0.77 17.32; F117 1.17 1.99 19.31; H118 1.65 2.32 18.57", "saddle 1": "Ga62 3.70 0.03 12.84; N74 3.75 0.09 14.89; N75 0.92 1.56 14.73; N83 0.99 -1.59 14.72; Ga86 4.49 -1.71 15.43; Ga87 1.87 -0.01 15.34; Ga90 4.72 1.76 15.33; F114 -0.71 1.61 17.15; F115 1.14 -0.07 17.22; H116 0.65 0.68 17.63; F117 1.14 1.67 19.09; H118 1.61 2.22 18.49", "saddle 2": "Ga62 3.70 0.00 12.62; N74 3.78 0.00 15.57; N75 0.97 1.55 14.69; N83 0.97 -1.55 14.69; Ga86 4.61 -1.80 15.53; Ga87 1.84 0.00 15.41; Ga90 4.61 1.80 15.53; F114 -0.35 2.90 16.69; F115 1.17 0.00 17.23; H116 2.12 0.00 17.80; F117 3.31 0.00 18.04; H118 3.62 0.00 17.00", "the path's end": "Ga62 3.68 0.00 12.47; N74 3.76 0.00 15.87; N75 1.00 1.56 14.69; N83 1.00 -1.56 14.68; Ga86 4.60 -1.83 15.63; Ga87 1.77 0.00 15.55; Ga90 4.60 1.83 15.63; F114 -0.31 2.98 16.68; F115 0.56 0.00 16.94; H116 1.76 0.00 18.32; F117 2.66 0.00 18.58; H118 3.63 0.00 16.91"}, "notes_on_the_results": {"doubts": ["The slab is undoped, so the field of the crystal's spontaneous polarisation isn't screened by carriers. In the pattern that was calculated for this cell, two F in three lean into uneven bridges.", "The path's start lies 1.05 eV above the adsorbed complex. No path up to it was converged, so a higher saddle may lie there.", "By the path's end, Ga87–F106 and Ga87–F107 parted too. The equation doesn't show that, and the energies include it.", "One of the potential's lowest adsorbed complexes reacted as DFT relaxed it, by this step or another, so there may be a way with no barrier.", "By the path's start F107 and F110 have already moved by over 1 Å, with Ga88–F107 and Ga91–F110 formed, and Ga87–F107 and Ga90–F107 parted. No saddle was located for that, and one may lie higher."]}, "run_times": ["search for the step's paths with the learned potential PET-MAD and D3(BJ) (118 atoms): 3,363 s on 16 vCPUs (Intel Xeon).", "starts for a second search with the learned potential PET-MAD and D3(BJ) (118 atoms): 294 s on 8 vCPUs (Intel Xeon).", "searches for saddles and their ends with a learned potential, and not DFT (118 atoms): 71 s on one shared H100.", "r²SCAN+rVV10 relaxation, with the learned potential PET-MAD choosing the steps, 6 runs (114 to 118 atoms): 90 to 529 s each on 16 vCPUs (AMD EPYC, Intel Xeon).", "r²SCAN+rVV10 single point, with a search for lower electronic states, 11 runs (114 to 118 atoms): 115 to 388 s each on 16 vCPUs (AMD EPYC, Intel Xeon, Intel Xeon 6975P-C).", "r²SCAN+rVV10 relaxation of a molecule in the DFT code, with the learned potential PET-MAD choosing the steps, 2 runs (2 atoms): 11 to 13 s each on 8 vCPUs (AMD EPYC).", "r²SCAN+rVV10 single point of a molecule in the DFT code, with a search for lower electronic states, 2 runs (2 atoms): 14 to 17 s each on 8 vCPUs (AMD EPYC).", "r²SCAN+rVV10 search for saddles and their ends in the DFT code, with the learned potential PET-MAD choosing the steps (118 atoms): 1,606 s on 16 vCPUs (Intel Xeon).", "search for the lowest product with the learned potential PET-MAD and D3(BJ), 2 runs (116 to 118 atoms): 363 to 450 s each on 16 vCPUs (AMD EPYC).", "first guesses at the step's saddles with the learned potential PET-MAD and D3(BJ) (116 atoms): 357 s on 16 vCPUs (AMD EPYC).", "relaxations with a learned potential, and not DFT (116 atoms): 55 s on one shared H100.", "checks of the proposed structures with the learned potential PET-MAD and D3(BJ) (116 atoms): 26 s on 8 vCPUs (AMD EPYC).", "rev-vdW-DF2 single point of a molecule in the DFT code, with a search for lower electronic states, 2 runs (2 atoms): 9 to 10 s each on 8 vCPUs (AMD EPYC).", "RPBE single point of a molecule in the DFT code, with a search for lower electronic states, 2 runs (2 atoms): 6 s each on 8 vCPUs (AMD EPYC).", "HSE06-D3(BJ) single point of a molecule in the DFT code, with a search for lower electronic states, 2 runs (2 atoms): 12 s each on 8 vCPUs (AMD EPYC).", "ωB97M-V single point of a molecule in the DFT code, with a search for lower electronic states, 2 runs (2 atoms): 30 to 71 s each on 8 vCPUs (AMD EPYC, Intel Xeon).", "rev-vdW-DF2 single point, with a search for lower electronic states (114 atoms): 102 s on 16 vCPUs (AMD EPYC).", "RPBE single point, with a search for lower electronic states (114 atoms): 94 s on 16 vCPUs (AMD EPYC).", "HSE06-D3(BJ) single point, with a search for lower electronic states (114 atoms): 951 s on 16 vCPUs (AMD EPYC).", "ωB97M-V single point, with a search for lower electronic states (114 atoms): 5,203 s on 16 vCPUs (AMD EPYC 9755).", "rev-vdW-DF2 single points on 5 structures in the DFT code, with a search for lower electronic states (118 atoms): 1,060 s on 16 vCPUs (Intel Xeon).", "RPBE single points on 5 structures in the DFT code, with a search for lower electronic states (118 atoms): 905 s on 16 vCPUs (Intel Xeon).", "HSE06-D3(BJ) single points on 5 structures in the DFT code, with a search for lower electronic states (118 atoms): 4,692 s on 16 vCPUs (AMD EPYC).", "ωB97M-V single points on 5 structures in the DFT code, with a search for lower electronic states (118 atoms): 23,444 s on 16 vCPUs (Intel Xeon).", "r²SCAN+rVV10 force constants by finite differences in the DFT code, 6 runs (114 to 118 atoms): 1,001 to 4,101 s each on 16 vCPUs (AMD EPYC, Intel Xeon, Intel Xeon Platinum 8259CL).", "r²SCAN+rVV10 force constants by finite differences in the DFT code, 2 runs (2 atoms): 25 to 28 s each on 8 vCPUs (AMD EPYC)."]}